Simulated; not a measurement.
{"material": "amorphous Sr₂Tb₂O₅ on GaN", "family": "amorphous insulators on GaN and silicon carbide", "design": {"channel": "GaN", "host": "Tb", "guest": "Sr", "share": 0.5, "nitrogen": 0}, "what": "one periodic stack of amorphous Sr₂Tb₂O₅ and GaN(0001), with two interfaces", "formula": "Ga120Sr22Tb22H18N120O64", "method": "Quenched from the melt with the learned potential PET-MAD, and partly relaxed in r²SCAN (our DFT code) with the channel's inner planes held. The barriers use this stack's line-up, HSE06 edges for the channel, and dielectric-dependent PBE0 edges for the vibrating glass. The channel is two mirrored halves, whose backs are capped with hydrogen and face each other across a gap.", "check_against_measurements": {"summary": "Barriers for holes were compared with 18 photoemission values from three groups, mostly of simple oxides on GaN. A change of insulator within one group's values was 0.63 eV off, against 1.03 eV for predicting no change, but among the metal oxides alone it was hardly better than predicting no change. Barriers for electrons failed the same check (1.6 eV off, no better than no change), and oxynitrides, the interface's own dipole and the other properties are unchecked.", "properties": {"barrier for holes": {"bar": "missed, with an error in a change of 0.63 eV, where 0.5 was allowed and predicting no change gives 1.03", "least_change_taken_as_resolved": "0.65 eV"}}, "failed": {"barrier for electrons": "an error in a change of 1.63 eV, against a bar of 0.50 and 1.60 for predicting no change"}}, "known_limit": "Against 12 measured cases on GaN and SiC, ten of this method's conduction edges were within about 0.8 eV, as often high as low. MgO's was about 3 eV too low, and that of an oxide of Al and Ti 1.5 eV too high. So a change in the barrier for electrons between insulators was no better than predicting none. Where our DFT code holds a lanthanide's 4f shell in the core, it uses pslibrary's PAW files with an added f projector. That projector was set by agreement with VASP, so a repeat in VASP isn't wholly independent.", "caveats": ["The learned potential treated Tb as Y. DFT has Tb with its 4f shell in the core, so the edges leave out any 4f levels.", "By our own rule, a cell is partly crystallised if its cations' strongest Bragg peak is over half a perfect crystal's. Glassy ones have 0.15 to 0.4 of it, and some lie between.", "The hybrid's gaps of these glasses can miss those of real films by about 2 eV either way. Silica's is 9.9 eV against a measured 8.9 (Afanas'ev and Stesmans, 2000), and MgO's barriers on GaN are 2.3 eV for holes and 0.1 for electrons, against a measured 1.2 and 2.8 (Supardan and colleagues, 2019)."], "quench_ps": 13.8, "partly_crystallised": false, "strongest_bragg_peak_of_the_cations": 0.334, "barriers_ev": {"electrons": 1.75, "holes": 0.048}, "r2scan_gap_at_one_k_point_ev": 1.637, "largest_force_left_ev_angstrom": 0.155, "structure_from_learned_potential": {"lattice_angstrom": [[9.567, 5.524, 0.0], [-9.567, 5.524, 0.0], [0.0, 0.0, 49.311]], "sites_fractional": [["Ga", 0.0141, 0.504, 0.572], ["Ga", 0.172, 0.8509, 0.5704], ["Ga", 0.9942, 0.0001, 0.5692], ["Ga", 0.1687, 0.3361, 0.5603], ["Ga", 0.3355, 0.6706, 0.5615], ["Ga", 0.3396, 0.1694, 0.5605], ["Ga", 0.4983, 0.4945, 0.5727], ["Ga", 0.663, 0.8154, 0.5699], ["Ga", 0.5077, 0.9984, 0.5716], ["Ga", 0.6737, 0.3364, 0.5725], ["Ga", 0.8432, 0.6667, 0.5687], ["Ga", 0.8347, 0.1685, 0.5722], ["N", 0.1712, 0.6786, 0.5566], ["N", 0.3432, 0.0038, 0.5553], ["N", 0.1693, 0.1675, 0.5554], ["N", 0.3377, 0.5032, 0.5556], ["N", 0.505, 0.8335, 0.5554], ["N", 0.5064, 0.3361, 0.5557], ["N", 0.6673, 0.6532, 0.5557], ["N", 0.8255, 0.9961, 0.5569], ["N", 0.6692, 0.168, 0.5575], ["N", 0.8442, 0.4981, 0.5572], ["N", 0.004, 0.8396, 0.5554], ["N", 0.001, 0.3331, 0.5555], ["Ga", 0.1642, 0.6677, 0.5162], ["Ga", 0.3348, 0.9976, 0.5156], ["Ga", 0.1648, 0.1641, 0.5144], ["Ga", 0.3368, 0.5013, 0.5147], ["Ga", 0.5037, 0.8364, 0.5157], ["Ga", 0.5046, 0.3368, 0.516], ["Ga", 0.6673, 0.6652, 0.5167], ["Ga", 0.8313, 0.9998, 0.5173], ["Ga", 0.6671, 0.1674, 0.5178], ["Ga", 0.8341, 0.4993, 0.5175], ["Ga", 0.9998, 0.8334, 0.5163], ["Ga", 0.996, 0.3328, 0.5158], ["N", 0.0, 0.5, 0.5033], ["N", 0.1667, 0.8333, 0.5033], ["N", 0.0, 0.0, 0.5033], ["N", 0.1667, 0.3333, 0.5033], ["N", 0.3333, 0.6667, 0.5033], ["N", 0.3333, 0.1667, 0.5033], ["N", 0.5, 0.5, 0.5033], ["N", 0.6667, 0.8333, 0.5033], ["N", 0.5, 0.0, 0.5033], ["N", 0.6667, 0.3333, 0.5033], ["N", 0.8333, 0.6667, 0.5033], ["N", 0.8333, 0.1667, 0.5033], ["Ga", 0.0, 0.5, 0.4636], ["Ga", 0.1667, 0.8333, 0.4636], ["Ga", 0.0, 0.0, 0.4636], ["Ga", 0.1667, 0.3333, 0.4636], ["Ga", 0.3333, 0.6667, 0.4636], ["Ga", 0.3333, 0.1667, 0.4636], ["Ga", 0.5, 0.5, 0.4636], ["Ga", 0.6667, 0.8333, 0.4636], ["Ga", 0.5, 0.0, 0.4636], ["Ga", 0.6667, 0.3333, 0.4636], ["Ga", 0.8333, 0.6667, 0.4636], ["Ga", 0.8333, 0.1667, 0.4636], ["N", 0.1667, 0.6667, 0.4507], ["N", 0.3333, 1.0, 0.4507], ["N", 0.1667, 0.1667, 0.4507], ["N", 0.3333, 0.5, 0.4507], ["N", 0.5, 0.8333, 0.4507], ["N", 0.5, 0.3333, 0.4507], ["N", 0.6667, 0.6667, 0.4507], ["N", 0.8333, 1.0, 0.4507], ["N", 0.6667, 0.1667, 0.4507], ["N", 0.8333, 0.5, 0.4507], ["N", 0.0, 0.8333, 0.4507], ["N", 1.0, 0.3333, 0.4507], ["Ga", 0.1667, 0.6667, 0.411], ["Ga", 0.3333, 1.0, 0.411], ["Ga", 0.1667, 0.1667, 0.411], ["Ga", 0.3333, 0.5, 0.411], ["Ga", 0.5, 0.8333, 0.411], ["Ga", 0.5, 0.3333, 0.411], ["Ga", 0.6667, 0.6667, 0.411], ["Ga", 0.8333, 1.0, 0.411], ["Ga", 0.6667, 0.1667, 0.411], ["Ga", 0.8333, 0.5, 0.411], ["Ga", 0.0, 0.8333, 0.411], ["Ga", 1.0, 0.3333, 0.411], ["N", 0.0, 0.5, 0.398], ["N", 0.1667, 0.8333, 0.398], ["N", 0.0, 0.0, 0.398], ["N", 0.1667, 0.3333, 0.398], ["N", 0.3333, 0.6667, 0.398], ["N", 0.3333, 0.1667, 0.398], ["N", 0.5, 0.5, 0.398], ["N", 0.6667, 0.8333, 0.398], ["N", 0.5, 0.0, 0.398], ["N", 0.6667, 0.3333, 0.398], ["N", 0.8333, 0.6667, 0.398], ["N", 0.8333, 0.1667, 0.398], ["Ga", 0.0, 0.5, 0.3583], ["Ga", 0.1667, 0.8333, 0.3583], ["Ga", 0.0, 0.0, 0.3583], ["Ga", 0.1667, 0.3333, 0.3583], ["Ga", 0.3333, 0.6667, 0.3583], ["Ga", 0.3333, 0.1667, 0.3583], ["Ga", 0.5, 0.5, 0.3583], ["Ga", 0.6667, 0.8333, 0.3583], ["Ga", 0.5, 0.0, 0.3583], ["Ga", 0.6667, 0.3333, 0.3583], ["Ga", 0.8333, 0.6667, 0.3583], ["Ga", 0.8333, 0.1667, 0.3583], ["N", 0.1667, 0.6667, 0.3453], ["N", 0.3333, 1.0, 0.3453], ["N", 0.1667, 0.1667, 0.3453], ["N", 0.3333, 0.5, 0.3453], ["N", 0.5, 0.8333, 0.3453], ["N", 0.5, 0.3333, 0.3453], ["N", 0.6667, 0.6667, 0.3453], ["N", 0.8333, 1.0, 0.3453], ["N", 0.6667, 0.1667, 0.3453], ["N", 0.8333, 0.5, 0.3453], ["N", 0.0, 0.8333, 0.3453], ["N", 1.0, 0.3333, 0.3453], ["H", 0.3333, 1.0, 0.3246], ["H", 0.1667, 0.1667, 0.3246], ["H", 0.3333, 0.5, 0.3246], ["H", 0.5, 0.8333, 0.3246], ["H", 0.6667, 0.6667, 0.3246], ["H", 0.6667, 0.1667, 0.3246], ["H", 0.8333, 0.5, 0.3246], ["H", 0.0, 0.8333, 0.3246], ["H", 1.0, 0.3333, 0.3246], ["Ga", 0.9996, 0.5027, 0.0105], ["Ga", 0.1413, 0.8153, 0.003], ["Ga", 0.9951, 0.0072, 0.9976], ["Ga", 0.1764, 0.3381, 0.9989], ["Ga", 0.3309, 0.669, 0.9983], ["Ga", 0.3216, 0.1573, 0.0001], ["Ga", 0.5188, 0.4941, 0.0004], ["Ga", 0.665, 0.8311, 0.9952], ["Ga", 0.4977, 0.0013, 0.9964], ["Ga", 0.6604, 0.3451, 0.0027], ["Ga", 0.8502, 0.67, 0.0021], ["Ga", 0.831, 0.176, 0.9982], ["N", 0.1681, 0.6666, 0.0158], ["N", 0.3211, 0.9866, 0.0112], ["N", 0.1611, 0.1678, 0.0131], ["N", 0.3472, 0.5063, 0.0108], ["N", 0.5013, 0.835, 0.0107], ["N", 0.4857, 0.3204, 0.0156], ["N", 0.6765, 0.6712, 0.0112], ["N", 0.8251, 0.0034, 0.0107], ["N", 0.663, 0.174, 0.0116], ["N", 0.8317, 0.4991, 0.0162], ["N", 0.9962, 0.8464, 0.0154], ["N", 0.0045, 0.3361, 0.0129], ["Ga", 0.1702, 0.6693, 0.0549], ["Ga", 0.3331, 0.999, 0.0517], ["Ga", 0.1657, 0.166, 0.0523], ["Ga", 0.3354, 0.501, 0.0515], ["Ga", 0.5014, 0.8343, 0.051], ["Ga", 0.4973, 0.3316, 0.054], ["Ga", 0.6675, 0.6686, 0.0519], ["Ga", 0.8319, 0.9994, 0.0511], ["Ga", 0.6658, 0.1666, 0.0518], ["Ga", 0.8309, 0.4998, 0.0553], ["Ga", 0.9998, 0.8364, 0.0539], ["Ga", 0.0006, 0.33, 0.0533], ["N", 0.0, 0.5, 0.0656], ["N", 0.1667, 0.8333, 0.0656], ["N", 0.0, 0.0, 0.0656], ["N", 0.1667, 0.3333, 0.0656], ["N", 0.3333, 0.6667, 0.0656], ["N", 0.3333, 0.1667, 0.0656], ["N", 0.5, 0.5, 0.0656], ["N", 0.6667, 0.8333, 0.0656], ["N", 0.5, 0.0, 0.0656], ["N", 0.6667, 0.3333, 0.0656], ["N", 0.8333, 0.6667, 0.0656], ["N", 0.8333, 0.1667, 0.0656], ["Ga", 0.0, 0.5, 0.1053], ["Ga", 0.1667, 0.8333, 0.1053], ["Ga", 0.0, 0.0, 0.1053], ["Ga", 0.1667, 0.3333, 0.1053], ["Ga", 0.3333, 0.6667, 0.1053], ["Ga", 0.3333, 0.1667, 0.1053], ["Ga", 0.5, 0.5, 0.1053], ["Ga", 0.6667, 0.8333, 0.1053], ["Ga", 0.5, 0.0, 0.1053], ["Ga", 0.6667, 0.3333, 0.1053], ["Ga", 0.8333, 0.6667, 0.1053], ["Ga", 0.8333, 0.1667, 0.1053], ["N", 0.1667, 0.6667, 0.1183], ["N", 0.3333, 1.0, 0.1183], ["N", 0.1667, 0.1667, 0.1183], ["N", 0.3333, 0.5, 0.1183], ["N", 0.5, 0.8333, 0.1183], ["N", 0.5, 0.3333, 0.1183], ["N", 0.6667, 0.6667, 0.1183], ["N", 0.8333, 1.0, 0.1183], ["N", 0.6667, 0.1667, 0.1183], ["N", 0.8333, 0.5, 0.1183], ["N", 0.0, 0.8333, 0.1183], ["N", 1.0, 0.3333, 0.1183], ["Ga", 0.1667, 0.6667, 0.158], ["Ga", 0.3333, 1.0, 0.158], ["Ga", 0.1667, 0.1667, 0.158], ["Ga", 0.3333, 0.5, 0.158], ["Ga", 0.5, 0.8333, 0.158], ["Ga", 0.5, 0.3333, 0.158], ["Ga", 0.6667, 0.6667, 0.158], ["Ga", 0.8333, 1.0, 0.158], ["Ga", 0.6667, 0.1667, 0.158], ["Ga", 0.8333, 0.5, 0.158], ["Ga", 0.0, 0.8333, 0.158], ["Ga", 1.0, 0.3333, 0.158], ["N", 0.0, 0.5, 0.171], ["N", 0.1667, 0.8333, 0.171], ["N", 0.0, 0.0, 0.171], ["N", 0.1667, 0.3333, 0.171], ["N", 0.3333, 0.6667, 0.171], ["N", 0.3333, 0.1667, 0.171], ["N", 0.5, 0.5, 0.171], ["N", 0.6667, 0.8333, 0.171], ["N", 0.5, 0.0, 0.171], ["N", 0.6667, 0.3333, 0.171], ["N", 0.8333, 0.6667, 0.171], ["N", 0.8333, 0.1667, 0.171], ["Ga", 0.0, 0.5, 0.2107], ["Ga", 0.1667, 0.8333, 0.2107], ["Ga", 0.0, 0.0, 0.2107], ["Ga", 0.1667, 0.3333, 0.2107], ["Ga", 0.3333, 0.6667, 0.2107], ["Ga", 0.3333, 0.1667, 0.2107], ["Ga", 0.5, 0.5, 0.2107], ["Ga", 0.6667, 0.8333, 0.2107], ["Ga", 0.5, 0.0, 0.2107], ["Ga", 0.6667, 0.3333, 0.2107], ["Ga", 0.8333, 0.6667, 0.2107], ["Ga", 0.8333, 0.1667, 0.2107], ["N", 0.1667, 0.6667, 0.2237], ["N", 0.3333, 1.0, 0.2237], ["N", 0.1667, 0.1667, 0.2237], ["N", 0.3333, 0.5, 0.2237], ["N", 0.5, 0.8333, 0.2237], ["N", 0.5, 0.3333, 0.2237], ["N", 0.6667, 0.6667, 0.2237], ["N", 0.8333, 1.0, 0.2237], ["N", 0.6667, 0.1667, 0.2237], ["N", 0.8333, 0.5, 0.2237], ["N", 0.0, 0.8333, 0.2237], ["N", 1.0, 0.3333, 0.2237], ["H", 0.3333, 1.0, 0.2443], ["H", 0.1667, 0.1667, 0.2443], ["H", 0.3333, 0.5, 0.2443], ["H", 0.5, 0.8333, 0.2443], ["H", 0.6667, 0.6667, 0.2443], ["H", 0.6667, 0.1667, 0.2443], ["H", 0.8333, 0.5, 0.2443], ["H", 0.0, 0.8333, 0.2443], ["H", 1.0, 0.3333, 0.2443], ["Sr", 0.6135, 0.6504, 0.756], ["Tb", 0.2847, 0.3225, 0.744], ["O", 0.6814, 0.4578, 0.9071], ["O", 0.6971, 0.9892, 0.6761], ["O", 0.3195, 0.1356, 0.7366], ["Sr", 0.8782, 0.4178, 0.6366], ["O", 0.9938, 0.6935, 0.9741], ["O", 0.984, 0.7437, 0.9029], ["O", 0.2988, 0.3664, 0.9045], ["Sr", 0.0852, 0.2551, 0.628], ["O", 0.8458, 0.2157, 0.9616], ["O", 0.8204, 0.1623, 0.7251], ["O", 0.9933, 0.3146, 0.6678], ["Tb", 0.1838, 0.1524, 0.8169], ["Tb", 0.0137, 0.8796, 0.6312], ["O", 0.8704, 0.6788, 0.6053], ["O", 0.3194, 0.3338, 0.6967], ["O", 0.0499, 0.9067, 0.808], ["O", 0.9821, 0.1009, 0.9079], ["Tb", 0.8245, 0.0479, 0.8636], ["O", 0.0534, 0.1271, 0.8527], ["O", 0.0755, 0.8719, 0.7084], ["O", 0.1984, 0.9081, 0.6059], ["Sr", 0.5625, 0.4094, 0.6987], ["O", 0.0648, 0.145, 0.7239], ["O", 0.8175, 0.842, 0.8581], ["O", 0.6281, 0.6729, 0.8052], ["O", 0.6632, 0.3497, 0.609], ["Tb", 0.1377, 0.7836, 0.8217], ["Sr", 0.5413, 0.2441, 0.9418], ["Tb", 0.8732, 0.7111, 0.6855], ["Sr", 0.2932, 0.7013, 0.7551], ["O", 0.6985, 0.0757, 0.902], ["Sr", 0.4187, 0.6593, 0.9301], ["Tb", 0.147, 0.3521, 0.8708], ["Tb", 0.4722, 0.0415, 0.8222], ["O", 0.3234, 0.6921, 0.6695], ["O", 0.999, 0.0317, 0.6049], ["Sr", 0.09, 0.9548, 0.7544], ["O", 0.8303, 0.0648, 0.8102], ["Sr", 0.8124, 0.6596, 0.9394], ["O", 0.8563, 0.1971, 0.6086], ["Sr", 0.8908, 0.4027, 0.7344], ["O", 0.5707, 0.9435, 0.851], ["O", 0.9129, 0.2748, 0.854], ["Sr", 0.5391, 0.4139, 0.8154], ["O", 0.7366, 0.5031, 0.6631], ["Sr", 0.0462, 0.4537, 0.9489], ["O", 0.3688, 0.146, 0.8041], ["Sr", 0.0988, 0.9775, 0.8811], ["Tb", 0.8086, 0.6475, 0.871], ["O", 0.6232, 0.7495, 0.6044], ["O", 0.5923, 0.5337, 0.8596], ["O", 0.0834, 0.513, 0.606], ["O", 0.2438, 0.5726, 0.8574], ["Sr", 0.2621, 0.8948, 0.9429], ["Sr", 0.5396, 0.76, 0.6938], ["Tb", 0.1797, 0.1953, 0.9357], ["Sr", 0.2543, 0.7376, 0.6272], ["O", 0.3177, 0.1591, 0.9632], ["O", 0.3418, 0.1067, 0.9079], ["Sr", 0.7143, 0.9618, 0.6287], ["Tb", 0.2248, 0.7976, 0.6937], ["O", 0.0612, 0.0706, 0.661], ["O", 0.8463, 0.8969, 0.7648], ["Tb", 0.8273, 0.8656, 0.8086], ["O", 0.3352, 0.7955, 0.9068], ["O", 0.6638, 0.8116, 0.9568], ["O", 0.3688, 0.5518, 0.7379], ["Tb", 0.2149, 0.1021, 0.6935], ["O", 0.3736, 0.0608, 0.6736], ["O", 0.8024, 0.7836, 0.6521], ["O", 0.0465, 0.461, 0.9022], ["O", 0.4176, 0.8641, 0.7207], ["O", 0.9896, 0.0154, 0.9606], ["Tb", 0.4572, 0.3351, 0.8802], ["O", 0.6895, 0.6541, 0.7101], ["Tb", 0.9139, 0.119, 0.6897], ["O", 0.3241, 0.3325, 0.8445], ["Tb", 0.6733, 0.585, 0.6266], ["O", 0.4906, 0.3981, 0.7661], ["Sr", 0.5806, 0.0858, 0.7032], ["O", 0.6406, 0.4563, 0.9735], ["O", 0.6414, 0.2147, 0.7985], ["Tb", 0.9233, 0.1267, 0.7596], ["Tb", 0.8497, 0.2676, 0.8115], ["O", 0.321, 0.8428, 0.7977], ["O", 0.9661, 0.6201, 0.8485], ["O", 0.4965, 0.0202, 0.96], ["Sr", 0.4407, 0.1365, 0.6275], ["Sr", 0.795, 0.329, 0.8867], ["O", 0.1814, 0.3522, 0.962], ["Tb", 0.1425, 0.6616, 0.8813], ["O", 0.6453, 0.3003, 0.729], ["Sr", 0.4905, 0.6842, 0.8431], ["O", 0.9601, 0.3388, 0.7749], ["O", 0.2629, 0.8986, 0.8555], ["O", 0.2765, 0.6691, 0.9633], ["O", 0.1369, 0.1978, 0.7776], ["O", 0.4551, 0.4395, 0.6079], ["O", 0.498, 0.9724, 0.6082], ["Sr", 0.2046, 0.4766, 0.6933], ["O", 0.0694, 0.744, 0.6578], ["Tb", 0.8103, 0.0369, 0.9372], ["Tb", 0.5011, 0.2125, 0.7626], ["Tb", 0.474, 0.9974, 0.8849], ["O", 0.5435, 0.2001, 0.8615], ["O", 0.1124, 0.61, 0.7197]]}, "structure_after_r2scan": {"lattice_angstrom": [[9.567, 5.524, 0.0], [-9.567, 5.524, 0.0], [0.0, 0.0, 49.311]], "sites_fractional": [["Ga", 0.0105, 0.5004, 0.5719], ["Ga", 0.1699, 0.8479, 0.5708], ["Ga", 0.9933, 0.9978, 0.5693], ["Ga", 0.1675, 0.3352, 0.5615], ["Ga", 0.3351, 0.6698, 0.5624], ["Ga", 0.338, 0.1694, 0.5615], ["Ga", 0.4957, 0.4932, 0.572], ["Ga", 0.6612, 0.8137, 0.57], ["Ga", 0.5056, 0.9965, 0.5715], ["Ga", 0.6707, 0.3343, 0.5724], ["Ga", 0.8402, 0.6644, 0.5689], ["Ga", 0.8317, 0.1649, 0.5723], ["N", 0.1696, 0.6758, 0.5568], ["N", 0.3407, 0.0029, 0.5556], ["N", 0.1677, 0.1668, 0.5553], ["N", 0.3354, 0.502, 0.5553], ["N", 0.5038, 0.8323, 0.5552], ["N", 0.5048, 0.3348, 0.5554], ["N", 0.6662, 0.6522, 0.5555], ["N", 0.8245, 0.9937, 0.5569], ["N", 0.6673, 0.1665, 0.5574], ["N", 0.8419, 0.4964, 0.5572], ["N", 0.0023, 0.837, 0.5555], ["N", 0.9992, 0.3304, 0.5556], ["Ga", 0.1643, 0.6677, 0.5166], ["Ga", 0.3347, 0.998, 0.516], ["Ga", 0.165, 0.1644, 0.5149], ["Ga", 0.3362, 0.501, 0.515], ["Ga", 0.5032, 0.836, 0.5159], ["Ga", 0.5041, 0.3363, 0.5161], ["Ga", 0.6673, 0.6651, 0.5168], ["Ga", 0.831, 0.9994, 0.5175], ["Ga", 0.6668, 0.1673, 0.518], ["Ga", 0.8338, 0.499, 0.5177], ["Ga", 0.9996, 0.8332, 0.5166], ["Ga", 0.9963, 0.3325, 0.5161], ["N", 0.0, 0.5, 0.5033], ["N", 0.1667, 0.8333, 0.5033], ["N", 0.0, 0.0, 0.5033], ["N", 0.1667, 0.3333, 0.5033], ["N", 0.3333, 0.6667, 0.5033], ["N", 0.3333, 0.1667, 0.5033], ["N", 0.5, 0.5, 0.5033], ["N", 0.6667, 0.8333, 0.5033], ["N", 0.5, 0.0, 0.5033], ["N", 0.6667, 0.3333, 0.5033], ["N", 0.8333, 0.6667, 0.5033], ["N", 0.8333, 0.1667, 0.5033], ["Ga", 0.0, 0.5, 0.4636], ["Ga", 0.1667, 0.8333, 0.4636], ["Ga", 0.0, 0.0, 0.4636], ["Ga", 0.1667, 0.3333, 0.4636], ["Ga", 0.3333, 0.6667, 0.4636], ["Ga", 0.3333, 0.1667, 0.4636], ["Ga", 0.5, 0.5, 0.4636], ["Ga", 0.6667, 0.8333, 0.4636], ["Ga", 0.5, 0.0, 0.4636], ["Ga", 0.6667, 0.3333, 0.4636], ["Ga", 0.8333, 0.6667, 0.4636], ["Ga", 0.8333, 0.1667, 0.4636], ["N", 0.1667, 0.6667, 0.4507], ["N", 0.3333, 1.0, 0.4507], ["N", 0.1667, 0.1667, 0.4507], ["N", 0.3333, 0.5, 0.4507], ["N", 0.5, 0.8333, 0.4507], ["N", 0.5, 0.3333, 0.4507], ["N", 0.6667, 0.6667, 0.4507], ["N", 0.8333, 1.0, 0.4507], ["N", 0.6667, 0.1667, 0.4507], ["N", 0.8333, 0.5, 0.4507], ["N", 0.0, 0.8333, 0.4507], ["N", 1.0, 0.3333, 0.4507], ["Ga", 0.1667, 0.6667, 0.411], ["Ga", 0.3333, 1.0, 0.411], ["Ga", 0.1667, 0.1667, 0.411], ["Ga", 0.3333, 0.5, 0.411], ["Ga", 0.5, 0.8333, 0.411], ["Ga", 0.5, 0.3333, 0.411], ["Ga", 0.6667, 0.6667, 0.411], ["Ga", 0.8333, 1.0, 0.411], ["Ga", 0.6667, 0.1667, 0.411], ["Ga", 0.8333, 0.5, 0.411], ["Ga", 0.0, 0.8333, 0.411], ["Ga", 1.0, 0.3333, 0.411], ["N", 0.0, 0.5, 0.398], ["N", 0.1667, 0.8333, 0.398], ["N", 0.0, 0.0, 0.398], ["N", 0.1667, 0.3333, 0.398], ["N", 0.3333, 0.6667, 0.398], ["N", 0.3333, 0.1667, 0.398], ["N", 0.5, 0.5, 0.398], ["N", 0.6667, 0.8333, 0.398], ["N", 0.5, 0.0, 0.398], ["N", 0.6667, 0.3333, 0.398], ["N", 0.8333, 0.6667, 0.398], ["N", 0.8333, 0.1667, 0.398], ["Ga", 0.0, 0.5, 0.3583], ["Ga", 0.1667, 0.8333, 0.3583], ["Ga", 0.0, 0.0, 0.3583], ["Ga", 0.1667, 0.3333, 0.3583], ["Ga", 0.3333, 0.6667, 0.3583], ["Ga", 0.3333, 0.1667, 0.3583], ["Ga", 0.5, 0.5, 0.3583], ["Ga", 0.6667, 0.8333, 0.3583], ["Ga", 0.5, 0.0, 0.3583], ["Ga", 0.6667, 0.3333, 0.3583], ["Ga", 0.8333, 0.6667, 0.3583], ["Ga", 0.8333, 0.1667, 0.3583], ["N", 0.1667, 0.6667, 0.3453], ["N", 0.3333, 1.0, 0.3453], ["N", 0.1667, 0.1667, 0.3453], ["N", 0.3333, 0.5, 0.3453], ["N", 0.5, 0.8333, 0.3453], ["N", 0.5, 0.3333, 0.3453], ["N", 0.6667, 0.6667, 0.3453], ["N", 0.8333, 1.0, 0.3453], ["N", 0.6667, 0.1667, 0.3453], ["N", 0.8333, 0.5, 0.3453], ["N", 0.0, 0.8333, 0.3453], ["N", 1.0, 0.3333, 0.3453], ["H", 0.3333, 1.0, 0.3246], ["H", 0.1667, 0.1667, 0.3246], ["H", 0.3333, 0.5, 0.3246], ["H", 0.5, 0.8333, 0.3246], ["H", 0.6667, 0.6667, 0.3246], ["H", 0.6667, 0.1667, 0.3246], ["H", 0.8333, 0.5, 0.3246], ["H", 0.0, 0.8333, 0.3246], ["H", 1.0, 0.3333, 0.3246], ["Ga", 0.9956, 0.5193, 0.0036], ["Ga", 0.1634, 0.8331, 0.0086], ["Ga", 0.9956, 0.0055, 0.9977], ["Ga", 0.1731, 0.3386, 0.9969], ["Ga", 0.328, 0.6656, 0.9977], ["Ga", 0.3236, 0.1638, 0.0009], ["Ga", 0.5167, 0.4928, 0.0002], ["Ga", 0.6661, 0.8273, 0.9959], ["Ga", 0.4991, 0.9994, 0.9969], ["Ga", 0.6579, 0.3429, 0.0029], ["Ga", 0.8438, 0.6583, 0.0015], ["Ga", 0.8315, 0.1751, 0.9981], ["N", 0.169, 0.6698, 0.0159], ["N", 0.3327, 0.9996, 0.0134], ["N", 0.1588, 0.1689, 0.013], ["N", 0.345, 0.5038, 0.0104], ["N", 0.4999, 0.8314, 0.0107], ["N", 0.4863, 0.3227, 0.0164], ["N", 0.6759, 0.6678, 0.0119], ["N", 0.8269, 0.0026, 0.0112], ["N", 0.6626, 0.172, 0.0114], ["N", 0.8251, 0.4935, 0.0177], ["N", 0.9975, 0.8382, 0.0133], ["N", 0.0043, 0.3464, 0.0105], ["Ga", 0.168, 0.6657, 0.0546], ["Ga", 0.3362, 0.0024, 0.0531], ["Ga", 0.1653, 0.1673, 0.0521], ["Ga", 0.3351, 0.5001, 0.051], ["Ga", 0.5005, 0.8332, 0.0508], ["Ga", 0.4981, 0.3325, 0.0543], ["Ga", 0.6673, 0.6676, 0.0519], ["Ga", 0.8316, 0.9999, 0.0511], ["Ga", 0.6663, 0.1672, 0.0516], ["Ga", 0.8322, 0.499, 0.0554], ["Ga", 0.9975, 0.8349, 0.0534], ["Ga", 0.0009, 0.3342, 0.0513], ["N", 0.0, 0.5, 0.0656], ["N", 0.1667, 0.8333, 0.0656], ["N", 0.0, 0.0, 0.0656], ["N", 0.1667, 0.3333, 0.0656], ["N", 0.3333, 0.6667, 0.0656], ["N", 0.3333, 0.1667, 0.0656], ["N", 0.5, 0.5, 0.0656], ["N", 0.6667, 0.8333, 0.0656], ["N", 0.5, 0.0, 0.0656], ["N", 0.6667, 0.3333, 0.0656], ["N", 0.8333, 0.6667, 0.0656], ["N", 0.8333, 0.1667, 0.0656], ["Ga", 0.0, 0.5, 0.1053], ["Ga", 0.1667, 0.8333, 0.1053], ["Ga", 0.0, 0.0, 0.1053], ["Ga", 0.1667, 0.3333, 0.1053], ["Ga", 0.3333, 0.6667, 0.1053], ["Ga", 0.3333, 0.1667, 0.1053], ["Ga", 0.5, 0.5, 0.1053], ["Ga", 0.6667, 0.8333, 0.1053], ["Ga", 0.5, 0.0, 0.1053], ["Ga", 0.6667, 0.3333, 0.1053], ["Ga", 0.8333, 0.6667, 0.1053], ["Ga", 0.8333, 0.1667, 0.1053], ["N", 0.1667, 0.6667, 0.1183], ["N", 0.3333, 1.0, 0.1183], ["N", 0.1667, 0.1667, 0.1183], ["N", 0.3333, 0.5, 0.1183], ["N", 0.5, 0.8333, 0.1183], ["N", 0.5, 0.3333, 0.1183], ["N", 0.6667, 0.6667, 0.1183], ["N", 0.8333, 1.0, 0.1183], ["N", 0.6667, 0.1667, 0.1183], ["N", 0.8333, 0.5, 0.1183], ["N", 0.0, 0.8333, 0.1183], ["N", 1.0, 0.3333, 0.1183], ["Ga", 0.1667, 0.6667, 0.158], ["Ga", 0.3333, 1.0, 0.158], ["Ga", 0.1667, 0.1667, 0.158], ["Ga", 0.3333, 0.5, 0.158], ["Ga", 0.5, 0.8333, 0.158], ["Ga", 0.5, 0.3333, 0.158], ["Ga", 0.6667, 0.6667, 0.158], ["Ga", 0.8333, 1.0, 0.158], ["Ga", 0.6667, 0.1667, 0.158], ["Ga", 0.8333, 0.5, 0.158], ["Ga", 0.0, 0.8333, 0.158], ["Ga", 1.0, 0.3333, 0.158], ["N", 0.0, 0.5, 0.171], ["N", 0.1667, 0.8333, 0.171], ["N", 0.0, 0.0, 0.171], ["N", 0.1667, 0.3333, 0.171], ["N", 0.3333, 0.6667, 0.171], ["N", 0.3333, 0.1667, 0.171], ["N", 0.5, 0.5, 0.171], ["N", 0.6667, 0.8333, 0.171], ["N", 0.5, 0.0, 0.171], ["N", 0.6667, 0.3333, 0.171], ["N", 0.8333, 0.6667, 0.171], ["N", 0.8333, 0.1667, 0.171], ["Ga", 0.0, 0.5, 0.2107], ["Ga", 0.1667, 0.8333, 0.2107], ["Ga", 0.0, 0.0, 0.2107], ["Ga", 0.1667, 0.3333, 0.2107], ["Ga", 0.3333, 0.6667, 0.2107], ["Ga", 0.3333, 0.1667, 0.2107], ["Ga", 0.5, 0.5, 0.2107], ["Ga", 0.6667, 0.8333, 0.2107], ["Ga", 0.5, 0.0, 0.2107], ["Ga", 0.6667, 0.3333, 0.2107], ["Ga", 0.8333, 0.6667, 0.2107], ["Ga", 0.8333, 0.1667, 0.2107], ["N", 0.1667, 0.6667, 0.2237], ["N", 0.3333, 1.0, 0.2237], ["N", 0.1667, 0.1667, 0.2237], ["N", 0.3333, 0.5, 0.2237], ["N", 0.5, 0.8333, 0.2237], ["N", 0.5, 0.3333, 0.2237], ["N", 0.6667, 0.6667, 0.2237], ["N", 0.8333, 1.0, 0.2237], ["N", 0.6667, 0.1667, 0.2237], ["N", 0.8333, 0.5, 0.2237], ["N", 0.0, 0.8333, 0.2237], ["N", 1.0, 0.3333, 0.2237], ["H", 0.3333, 1.0, 0.2443], ["H", 0.1667, 0.1667, 0.2443], ["H", 0.3333, 0.5, 0.2443], ["H", 0.5, 0.8333, 0.2443], ["H", 0.6667, 0.6667, 0.2443], ["H", 0.6667, 0.1667, 0.2443], ["H", 0.8333, 0.5, 0.2443], ["H", 0.0, 0.8333, 0.2443], ["H", 1.0, 0.3333, 0.2443], ["Sr", 0.6029, 0.6345, 0.7574], ["Tb", 0.2714, 0.3067, 0.7447], ["O", 0.6733, 0.4261, 0.9076], ["O", 0.6785, 0.9696, 0.6768], ["O", 0.3066, 0.1206, 0.7364], ["Sr", 0.8717, 0.4157, 0.638], ["O", 0.9592, 0.6208, 0.9735], ["O", 0.9761, 0.711, 0.9028], ["O", 0.295, 0.3501, 0.9037], ["Sr", 0.072, 0.2448, 0.6293], ["O", 0.834, 0.1958, 0.961], ["O", 0.8031, 0.1439, 0.7259], ["O", 0.9734, 0.2981, 0.6686], ["Tb", 0.1788, 0.1292, 0.8162], ["Tb", 0.0044, 0.8702, 0.6324], ["O", 0.86, 0.6729, 0.6054], ["O", 0.3052, 0.3202, 0.6967], ["O", 0.0437, 0.8863, 0.8069], ["O", 0.9718, 0.0726, 0.9066], ["Tb", 0.8236, 0.0253, 0.8659], ["O", 0.0444, 0.0983, 0.8515], ["O", 0.0598, 0.8576, 0.7076], ["O", 0.1924, 0.9, 0.6063], ["Sr", 0.5484, 0.396, 0.7001], ["O", 0.0506, 0.128, 0.7242], ["O", 0.8152, 0.8181, 0.8589], ["O", 0.6298, 0.6522, 0.8063], ["O", 0.6565, 0.3472, 0.6088], ["Tb", 0.1367, 0.7667, 0.8206], ["Sr", 0.5281, 0.2226, 0.9419], ["Tb", 0.8577, 0.6947, 0.6861], ["Sr", 0.2791, 0.6839, 0.7557], ["O", 0.6961, 0.056, 0.9026], ["Sr", 0.3458, 0.5693, 0.9275], ["Tb", 0.1425, 0.3278, 0.8693], ["Tb", 0.4732, 0.021, 0.8227], ["O", 0.3067, 0.6715, 0.6702], ["O", 0.0004, 0.0278, 0.6049], ["Sr", 0.0754, 0.9368, 0.7539], ["O", 0.8169, 0.05, 0.8083], ["Sr", 0.7927, 0.6243, 0.9384], ["O", 0.8469, 0.1867, 0.6086], ["Sr", 0.8747, 0.3837, 0.7352], ["O", 0.5692, 0.913, 0.8522], ["O", 0.9105, 0.2527, 0.8552], ["Sr", 0.5384, 0.3919, 0.8156], ["O", 0.719, 0.4872, 0.6635], ["Sr", 0.0202, 0.4286, 0.9483], ["O", 0.3603, 0.1152, 0.8041], ["Sr", 0.0923, 0.9505, 0.8806], ["Tb", 0.8068, 0.6241, 0.8699], ["O", 0.6155, 0.7439, 0.6039], ["O", 0.5883, 0.506, 0.8598], ["O", 0.0757, 0.5041, 0.606], ["O", 0.2384, 0.5467, 0.8555], ["Sr", 0.2505, 0.8542, 0.9424], ["Sr", 0.5215, 0.7407, 0.6957], ["Tb", 0.1772, 0.1738, 0.9345], ["Sr", 0.2424, 0.7258, 0.6283], ["O", 0.3197, 0.1636, 0.9647], ["O", 0.3128, 0.0897, 0.9098], ["Sr", 0.7019, 0.9514, 0.6298], ["Tb", 0.2082, 0.7802, 0.6941], ["O", 0.0461, 0.0576, 0.6612], ["O", 0.8343, 0.8766, 0.7652], ["Tb", 0.8233, 0.8523, 0.8093], ["O", 0.3244, 0.7635, 0.9062], ["O", 0.6759, 0.8038, 0.9588], ["O", 0.3596, 0.5394, 0.7381], ["Tb", 0.2012, 0.0881, 0.6936], ["O", 0.3548, 0.0387, 0.673], ["O", 0.7898, 0.7706, 0.6524], ["O", 0.0599, 0.4416, 0.9026], ["O", 0.3997, 0.8477, 0.7208], ["O", 0.9931, 0.0106, 0.9609], ["Tb", 0.4494, 0.3071, 0.8802], ["O", 0.6753, 0.639, 0.7111], ["Tb", 0.8965, 0.1012, 0.6905], ["O", 0.3202, 0.3063, 0.8446], ["Tb", 0.6609, 0.5727, 0.6271], ["O", 0.477, 0.3781, 0.7668], ["Sr", 0.5644, 0.0687, 0.7032], ["O", 0.6316, 0.447, 0.9732], ["O", 0.6374, 0.2104, 0.8002], ["Tb", 0.9075, 0.108, 0.7606], ["Tb", 0.8457, 0.2562, 0.8125], ["O", 0.3256, 0.8235, 0.7984], ["O", 0.9633, 0.5976, 0.8467], ["O", 0.4794, 0.0018, 0.9608], ["Sr", 0.4314, 0.1236, 0.628], ["Sr", 0.7892, 0.303, 0.8876], ["O", 0.1833, 0.3494, 0.9596], ["Tb", 0.1379, 0.6371, 0.8795], ["O", 0.6311, 0.2828, 0.7289], ["Sr", 0.4876, 0.6573, 0.8437], ["O", 0.9521, 0.3251, 0.7751], ["O", 0.2578, 0.8749, 0.8555], ["O", 0.2573, 0.6481, 0.9635], ["O", 0.1244, 0.1777, 0.7778], ["O", 0.4438, 0.4339, 0.6066], ["O", 0.4928, 0.9658, 0.6077], ["Sr", 0.1862, 0.4583, 0.6945], ["O", 0.0506, 0.7192, 0.6572], ["Tb", 0.8057, 0.014, 0.9378], ["Tb", 0.4878, 0.1915, 0.7629], ["Tb", 0.4762, 0.9649, 0.8852], ["O", 0.536, 0.1678, 0.8634], ["O", 0.0953, 0.5934, 0.7204]]}, "definitions": "The barrier for holes is the channel's valence edge less the insulator's, and that for electrons is the insulator's conduction edge less the channel's. By our own rule, the glass's valence edge passes over one filled level for every 20 anions, which in oxides usually puts it 0.2 to 0.7 eV under the highest, and with nitrogen can put it further. Its conduction edge passes over up to as many empty levels that are spread over fewer than ten atoms.", "run_times": ["r²SCAN and HSE06 on the channel's crystal in our DFT code (4 atoms): 11 s on 16 vCPUs (Intel Xeon).", "melt, quench and vibrations of the glass with PET-MAD, 6 runs (99 atoms): 619 to 832 s each on 4 vCPUs (Intel Xeon).", "r²SCAN relaxation of the glass in our DFT code, 6 runs (99 atoms): 246 to 941 s each on 16 vCPUs (Intel Xeon).", "levels of the glass in our DFT code, once with HSE06 and twice with dielectric-dependent PBE0, 6 runs (99 atoms): 425 to 1,172 s each on 16 vCPUs (Intel Xeon).", "melt and quench of the insulator on the channel with PET-MAD, 10 runs (276 atoms): 856 to 1,496 s each on 16 vCPUs (AMD EPYC, Intel Xeon).", "r²SCAN relaxation of the stack in our DFT code, 10 runs (366 atoms): 678 to 2,124 s each on 16 vCPUs (Intel Xeon)."]}